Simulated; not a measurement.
{"material": "ScPd₂Ga on SiGe(110)", "family": "metallic compounds on silicon and germanium", "design": {"semiconductor": "SiGe", "face": "(110)", "contact": "ScPd2Ga"}, "name": "ScPd₂Ga on SiGe(110)", "semiconductor": "SiGe", "semiconductor_face": "(110)", "contact": "ScPd2Ga", "contact_structure": "relaxed from COD 1523491", "contact_space_group": "Fm-3m", "spin": "none, so any magnetic order is left out", "terminating_element": null, "segregated_element": null, "method": "Periodic cells of alternating semiconductor and contact, each with two interfaces and its own orientation of the contact, which takes the strain. The learned potential PET-MAD chose each cell's endings and arrangement. Our DFT code then relaxed all but the semiconductor's middle in r²SCAN (PAW, 480 eV). A barrier joins r²SCAN's Fermi level to the bulk's HSE06 band edges through the electrostatic potential in that middle, with spin–orbit coupling in the valence edge. It and the interface energy are means of the cell's two interfaces. The interface energy is against the bulk semiconductor and the strained contact, whose strain energy is the learned potential's, at the chemical potentials given, which are in the middle of any range that is left free, and against the pure element for any added atoms. That with no reservoir has each cell at the potentials that favour it least, of those that the two crystals allow. A relaxation has settled once its forces are under 0.12 eV/Å and the next step promises under 0.03 eV, or once they are under 0.35 eV/Å and two steps have gained under 0.03 eV.", "check_against_measurements": {"summary": "This method failed its comparison with measurements on such contacts. Against published barriers of 12 compound contacts on Si and Ge, half of them sputtered nitrides and most with one reading, it was 0.30 eV off (root mean square). The difference between two contacts was 0.36 eV off, which is worse than the 0.26 eV of predicting none, and had the right sign in only 7 of 18 pairs that differ by 0.2 eV or more. Three of the nitrides, including the worst miss, had an amorphous layer at the interface, which the calculation lacks, but it fails without them too. SiGe and interface energies are unchecked. So these values are this method's, and aren't known to be a real contact's.", "properties": {}}, "notes": ["every interface is clean and at 0 K; the search lets the outer 3 to 4 Å of each crystal mix, which for a reactive metal can take up most or all of the contact, as that may be only 11 Å thick", "the search is short and can miss the lowest arrangement, and the barriers have no image lowering or band bending", "the k-mesh is shifted to leave out the zone's centre, so states at a band's very edge aren't sampled; a negative barrier means that the Fermi level lies in the band, and its size is rough", "VASP supplied the band edges' small steps from the k-mesh to the true extrema, and the spin–orbit shift", "SiGe is an ordered crystal, which stands for the alloy with equal parts"], "caution": "Some of these results are doubtful; see the notes after them.", "electron_barrier_eV": 0.54, "hole_barrier_eV": 0.5, "hse06_band_gap_eV": 1.03, "interface_energy_J_per_m2": 0.49, "interface_energy_with_no_reservoir_J_per_m2": 1.41, "values_are": "means over the cells", "cells_without_a_result": 0, "barrier_standard_error_eV": 0.1, "barrier_standard_error_is": "from the 0.14 eV by which such a contact's cells usually scatter", "chemical_potentials_against_the_elements_eV": {"Si": 0.01, "Ge": 0.01, "Sc": -1.2, "Pd": -0.59, "Ga": -1.2}, "cells": [{"contact_face": "(111)", "contact_strains_percent": [1.1, -1.0], "area_angstrom2": 87.0, "formula": "Ga15Ge52Pd39Sc23Si50", "electron_barrier_eV": 0.44, "hole_barrier_eV": 0.59, "interface_energy_J_per_m2": 0.38, "rough_electron_barriers_at_the_semiconductors_upper_and_lower_faces_from_the_field_in_its_middle_eV": [0.5, 0.38], "depth_of_the_deepest_atom_whose_bonding_differs_from_the_bulks_angstrom": 3.7, "k_mesh": [4, 2, 1], "largest_force_eV_per_angstrom": 0.058, "relaxation_settled": true, "thickest_mixed_layer_angstrom": 2.2, "contact_atoms": 77, "contact_atoms_over_3.6_angstrom_from_the_semiconductors": 45, "structure_from_the_learned_potential": {"lattice_angstrom": [[-7.841, 0.0, 0.0], [-3.921, -11.089, 0.0], [-0.754, 3.076, 39.006]], "species": ["Ga", "Ga", "Ga", "Ga", "Ga", "Pd", "Pd", "Pd", "Pd", "Pd", "Sc", "Sc", "Sc", "Sc", "Sc", "Pd", "Pd", "Pd", "Pd", "Si", "Si", "Ge", "Ge", "Si", "Ge", "Si", "Ge", "Sc", "Si", "Ge", "Ge", "Si", "Ge", "Si", "Ge", "Si", "Si", "Si", "Si", "Ge", "Ge", "Ge", "Si", "Ge", "Si", "Si", "Si", "Si", "Ge", "Ge", "Ge", "Ge", "Si", "Si", "Si", "Si", "Ge", "Ge", "Ge", "Ge", "Si", "Si", "Si", "Si", "Ge", "Ge", "Ge", "Ge", "Si", "Si", "Si", "Si", "Ge", "Ge", "Ge", "Ge", "Si", "Si", "Si", "Si", "Ge", "Ge", "Ge", "Ge", "Si", "Si", "Si", "Si", "Ge", "Ge", "Ge", "Ge", "Si", "Si", "Si", "Si", "Ge", "Ge", "Ge", "Ge", "Ge", "Si", "Si", "Ge", "Si", "Ge", "Ge", "Si", "Si", "Ge", "Ge", "Si", "Si", "Si", "Ge", "Ge", "Sc", "Sc", "Ge", "Pd", "Pd", "Ge", "Ge", "Si", "Si", "Ge", "Pd", "Pd", "Pd", "Sc", "Sc", "Sc", "Sc", "Sc", "Pd", "Pd", "Pd", "Pd", "Pd", "Ga", "Ga", "Ga", "Ga", "Ga", "Pd", "Pd", "Pd", "Pd", "Pd", "Sc", "Sc", "Sc", "Sc", "Sc", "Pd", "Pd", "Pd", "Pd", "Pd", "Ga", "Ga", "Ga", "Ga", "Ga", "Pd", "Pd", "Pd", "Pd", "Pd", "Sc", "Sc", "Sc", "Sc", "Sc", "Pd", "Pd", "Pd", "Pd", "Pd"], "cartesian_positions_angstrom": [[-2.408, -0.128, -16.082], [-10.166, -8.887, -15.952], [-2.577, -4.622, -15.939], [-6.133, -2.264, -15.845], [-6.374, -6.742, -15.815], [-4.827, -0.054, -15.118], [-5.178, -9.02, -15.172], [-8.777, -6.339, -14.86], [-5.063, -4.664, -14.898], [-0.565, -1.596, -14.851], [-3.329, -2.351, -14.243], [-3.628, -7.125, -14.143], [-7.914, -3.953, -13.684], [-7.97, -8.799, -13.896], [-11.099, -10.428, -13.654], [-6.18, -10.973, -13.436], [-5.96, -1.928, -13.269], [-2.82, -4.795, -13.056], [-6.237, -6.482, -12.902], [-5.23, -4.136, -12.493], [-5.533, -8.832, -12.5], [-8.724, -6.288, -12.267], [-8.24, -1.426, -12.126], [-9.999, -8.455, -11.937], [-3.954, -1.045, -11.941], [-2.262, -2.909, -11.664], [-3.973, -6.67, -11.574], [-7.541, -8.082, -10.616], [-7.778, -0.19, -9.992], [-5.854, -4.197, -9.998], [-5.647, -9.749, -9.938], [-7.932, -5.461, -9.896], [-9.856, -9.705, -9.826], [-3.869, 0.079, -9.852], [-2.051, -4.109, -9.618], [-3.959, -5.552, -9.52], [-5.855, -2.77, -7.997], [-5.874, -8.362, -7.896], [-9.817, -8.349, -7.827], [-7.857, -6.926, -7.888], [-7.801, -1.384, -7.891], [-3.924, -1.331, -7.878], [-1.957, -2.692, -7.759], [-3.931, -6.994, -7.686], [-7.815, -5.536, -5.904], [-3.925, -5.52, -5.832], [-3.939, -0.01, -5.881], [0.003, -0.002, -5.91], [-9.797, -9.715, -5.863], [-5.903, -9.723, -5.898], [-5.866, -4.115, -5.951], [-1.947, -4.154, -5.863], [-5.881, -2.772, -3.921], [-1.96, -2.772, -3.921], [-5.881, -8.317, -3.921], [-9.802, -8.317, -3.921], [-7.841, -6.931, -3.921], [-3.921, -6.931, -3.921], [-3.921, -1.386, -3.921], [-7.841, -1.386, -3.921], [-3.921, 0.0, -1.96], [0.0, 0.0, -1.96], [-3.921, -5.545, -1.96], [-7.841, -5.545, -1.96], [-5.881, -4.158, -1.96], [-1.96, -4.158, -1.96], [-5.881, -9.703, -1.96], [-9.802, -9.703, -1.96], [-5.881, -8.317, 0.0], [-9.802, -8.317, 0.0], [-1.96, -2.772, 0.0], [-5.881, -2.772, 0.0], [-3.921, -1.386, 0.0], [-7.841, -1.386, 0.0], [-3.921, -6.931, 0.0], [-7.841, -6.931, 0.0], [-3.921, -5.545, 1.96], [-7.841, -5.545, 1.96], [0.0, 0.0, 1.96], [-3.921, 0.0, 1.96], [-5.881, -9.703, 1.96], [-9.802, -9.703, 1.96], [-1.96, -4.158, 1.96], [-5.881, -4.158, 1.96], [-1.96, -2.772, 3.921], [-5.881, -2.772, 3.921], [-9.802, -8.317, 3.921], [-5.881, -8.317, 3.921], [-3.921, -6.931, 3.921], [-7.841, -6.931, 3.921], [-7.841, -1.386, 3.921], [-3.921, -1.386, 3.921], [-0.019, -0.053, 5.951], [-3.948, -0.029, 5.918], [-7.816, -5.466, 5.786], [-3.91, -5.563, 5.93], [-1.963, -4.153, 5.872], [-5.844, -4.134, 5.899], [-9.834, -9.751, 5.834], [-5.889, -9.739, 5.898], [-7.819, -6.91, 7.617], [-9.758, -8.274, 7.685], [-1.944, -2.772, 7.85], [-3.938, -1.424, 7.914], [-5.896, -8.306, 7.826], [-3.93, -6.944, 7.922], [-7.864, -1.319, 8.025], [-5.97, -2.838, 7.959], [-8.036, -5.668, 9.604], [-9.315, -9.46, 9.693], [-2.046, -4.176, 9.774], [-3.669, -0.078, 9.967], [-3.995, -5.534, 9.923], [-11.495, -10.25, 10.26], [-6.084, -4.31, 10.014], [-5.876, -9.341, 10.017], [-6.004, -1.452, 10.493], [-1.281, -1.377, 10.713], [-8.472, -7.498, 11.087], [-10.555, -8.521, 11.824], [-1.973, -3.632, 12.227], [-3.533, -6.122, 12.229], [-3.607, -1.368, 12.282], [-6.56, -8.262, 12.236], [-7.238, -3.598, 12.263], [-11.552, -10.764, 12.609], [-6.184, -10.462, 13.299], [-5.945, -6.048, 13.188], [-6.072, -1.594, 13.244], [-8.894, -10.029, 13.586], [-8.738, -5.983, 13.445], [-4.405, -3.741, 13.724], [-0.979, -1.77, 14.049], [-4.397, -8.284, 13.978], [-7.181, -8.223, 14.797], [-7.051, -3.904, 14.756], [-3.653, -1.285, 14.941], [-3.338, -5.961, 15.012], [-11.227, -10.611, 15.17], [-9.858, -8.175, 15.809], [-2.021, -3.752, 15.864], [-5.839, -6.055, 15.784], [-5.929, -10.423, 15.933], [-6.049, -1.674, 15.915], [-4.613, -3.787, 16.583], [-0.727, -1.591, 16.908], [-8.578, -10.285, 16.518], [-4.538, -8.223, 16.791], [-8.472, -6.006, 16.109], [-3.09, -5.926, 17.65], [-7.285, -3.934, 17.536], [-3.364, -1.503, 17.598], [-11.086, -10.481, 17.784], [-7.212, -8.139, 17.528], [-5.961, -1.761, 18.562], [-5.851, -10.393, 18.66], [-9.766, -8.242, 18.515], [-5.707, -6.015, 18.479], [-1.944, -3.627, 18.721], [-4.544, -3.76, 19.41], [-0.655, -1.47, 19.628], [-8.519, -10.445, 19.336], [-4.491, -8.167, 19.504], [-8.446, -5.975, 19.417], [-3.16, -5.79, 20.427], [-7.187, -3.804, 20.318], [-3.347, -1.459, 20.346], [-11.116, -10.316, 20.523], [-7.148, -8.267, 20.214], [-9.668, -8.064, 21.225], [-5.852, -6.012, 21.171], [-1.878, -3.554, 21.428], [-5.942, -1.527, 21.3], [-5.811, -10.352, 21.47], [-4.659, -3.756, 22.118], [-0.528, -1.27, 22.581], [-8.463, -10.395, 22.028], [-4.308, -7.951, 22.21], [-8.399, -5.818, 22.251]]}, "structure_relaxed_in_r2scan": {"lattice_angstrom": [[-7.841, 0.0, 0.0], [-3.921, -11.089, 0.0], [-0.757, 3.047, 39.025]], "species": ["Ga", "Ga", "Ga", "Ga", "Ga", "Pd", "Pd", "Pd", "Pd", "Pd", "Sc", "Sc", "Sc", "Sc", "Sc", "Pd", "Pd", "Pd", "Pd", "Si", "Si", "Ge", "Ge", "Si", "Ge", "Si", "Ge", "Sc", "Si", "Ge", "Ge", "Si", "Ge", "Si", "Ge", "Si", "Si", "Si", "Si", "Ge", "Ge", "Ge", "Si", "Ge", "Si", "Si", "Si", "Si", "Ge", "Ge", "Ge", "Ge", "Si", "Si", "Si", "Si", "Ge", "Ge", "Ge", "Ge", "Si", "Si", "Si", "Si", "Ge", "Ge", "Ge", "Ge", "Si", "Si", "Si", "Si", "Ge", "Ge", "Ge", "Ge", "Si", "Si", "Si", "Si", "Ge", "Ge", "Ge", "Ge", "Si", "Si", "Si", "Si", "Ge", "Ge", "Ge", "Ge", "Si", "Si", "Si", "Si", "Ge", "Ge", "Ge", "Ge", "Ge", "Si", "Si", "Ge", "Si", "Ge", "Ge", "Si", "Si", "Ge", "Ge", "Si", "Si", "Si", "Ge", "Ge", "Sc", "Sc", "Ge", "Pd", "Pd", "Ge", "Ge", "Si", "Si", "Ge", "Pd", "Pd", "Pd", "Sc", "Sc", "Sc", "Sc", "Sc", "Pd", "Pd", "Pd", "Pd", "Pd", "Ga", "Ga", "Ga", "Ga", "Ga", "Pd", "Pd", "Pd", "Pd", "Pd", "Sc", "Sc", "Sc", "Sc", "Sc", "Pd", "Pd", "Pd", "Pd", "Pd", "Ga", "Ga", "Ga", "Ga", "Ga", "Pd", "Pd", "Pd", "Pd", "Pd", "Sc", "Sc", "Sc", "Sc", "Sc", "Pd", "Pd", "Pd", "Pd", "Pd"], "cartesian_positions_angstrom": [[-2.384, -0.133, -16.086], [-10.147, -8.879, -15.964], [-2.58, -4.625, -15.963], [-6.13, -2.276, -15.86], [-6.399, -6.735, -15.855], [-4.794, -0.056, -15.086], [-5.224, -8.994, -15.138], [-8.789, -6.312, -14.85], [-5.05, -4.701, -14.921], [-0.572, -1.643, -14.862], [-3.335, -2.364, -14.275], [-3.645, -7.115, -14.17], [-7.887, -3.957, -13.676], [-8.012, -8.792, -13.897], [-11.097, -10.434, -13.707], [-6.148, -10.988, -13.443], [-5.929, -1.936, -13.282], [-2.768, -4.792, -13.051], [-6.211, -6.529, -12.849], [-5.224, -4.162, -12.513], [-5.583, -8.86, -12.454], [-8.697, -6.324, -12.272], [-8.21, -1.411, -12.122], [-10.034, -8.469, -11.951], [-3.931, -1.063, -11.95], [-2.229, -2.889, -11.678], [-3.956, -6.664, -11.578], [-7.6, -8.103, -10.553], [-7.804, -0.21, -9.98], [-5.861, -4.187, -10.021], [-5.659, -9.745, -9.934], [-7.963, -5.429, -9.885], [-9.883, -9.718, -9.831], [-3.877, 0.061, -9.862], [-2.083, -4.089, -9.632], [-3.972, -5.547, -9.525], [-5.859, -2.786, -7.985], [-5.869, -8.36, -7.884], [-9.812, -8.349, -7.83], [-7.853, -6.905, -7.881], [-7.803, -1.392, -7.875], [-3.936, -1.33, -7.874], [-1.966, -2.692, -7.757], [-3.924, -6.992, -7.7], [-7.82, -5.523, -5.892], [-3.922, -5.526, -5.835], [-3.937, -0.01, -5.878], [0.011, -0.002, -5.907], [-9.79, -9.711, -5.863], [-5.9, -9.723, -5.893], [-5.864, -4.118, -5.944], [-1.958, -4.148, -5.865], [-5.881, -2.772, -3.921], [-1.96, -2.772, -3.921], [-5.881, -8.317, -3.921], [-9.802, -8.317, -3.921], [-7.841, -6.931, -3.921], [-3.921, -6.931, -3.921], [-3.921, -1.386, -3.921], [-7.841, -1.386, -3.921], [-3.921, 0.0, -1.96], [0.0, 0.0, -1.96], [-3.921, -5.545, -1.96], [-7.841, -5.545, -1.96], [-5.881, -4.158, -1.96], [-1.96, -4.158, -1.96], [-5.881, -9.703, -1.96], [-9.802, -9.703, -1.96], [-5.881, -8.317, 0.0], [-9.802, -8.317, 0.0], [-1.96, -2.772, 0.0], [-5.881, -2.772, 0.0], [-3.921, -1.386, 0.0], [-7.841, -1.386, 0.0], [-3.921, -6.931, 0.0], [-7.841, -6.931, 0.0], [-3.921, -5.545, 1.96], [-7.841, -5.545, 1.96], [0.0, 0.0, 1.96], [-3.921, 0.0, 1.96], [-5.881, -9.703, 1.96], [-9.802, -9.703, 1.96], [-1.96, -4.158, 1.96], [-5.881, -4.158, 1.96], [-1.96, -2.772, 3.921], [-5.881, -2.772, 3.921], [-9.802, -8.317, 3.921], [-5.881, -8.317, 3.921], [-3.921, -6.931, 3.921], [-7.841, -6.931, 3.921], [-7.841, -1.386, 3.921], [-3.921, -1.386, 3.921], [-0.017, -0.047, 5.943], [-3.954, -0.021, 5.916], [-7.822, -5.466, 5.786], [-3.911, -5.564, 5.919], [-1.971, -4.146, 5.878], [-5.845, -4.139, 5.895], [-9.841, -9.742, 5.832], [-5.891, -9.742, 5.893], [-7.824, -6.913, 7.615], [-9.778, -8.257, 7.667], [-1.948, -2.749, 7.839], [-3.945, -1.404, 7.922], [-5.908, -8.316, 7.818], [-3.952, -6.934, 7.908], [-7.854, -1.316, 8.012], [-5.967, -2.843, 7.942], [-8.045, -5.646, 9.583], [-9.336, -9.445, 9.678], [-2.051, -4.16, 9.764], [-3.676, -0.096, 10.002], [-3.993, -5.521, 9.896], [-11.526, -10.222, 10.27], [-6.101, -4.297, 10.035], [-5.921, -9.324, 10.032], [-6.017, -1.403, 10.453], [-1.268, -1.4, 10.73], [-8.501, -7.464, 11.071], [-10.573, -8.516, 11.808], [-1.962, -3.659, 12.226], [-3.486, -6.076, 12.205], [-3.594, -1.374, 12.28], [-6.581, -8.236, 12.237], [-7.226, -3.555, 12.253], [-11.543, -10.763, 12.622], [-6.173, -10.445, 13.262], [-5.89, -6.059, 13.205], [-6.054, -1.586, 13.23], [-8.88, -10.028, 13.608], [-8.692, -5.965, 13.433], [-4.361, -3.734, 13.732], [-0.969, -1.757, 14.035], [-4.416, -8.283, 14.0], [-7.156, -8.222, 14.776], [-7.002, -3.899, 14.712], [-3.63, -1.247, 14.933], [-3.309, -5.974, 15.001], [-11.213, -10.598, 15.179], [-9.859, -8.181, 15.827], [-2.003, -3.771, 15.851], [-5.813, -6.048, 15.812], [-5.928, -10.426, 15.924], [-6.034, -1.67, 15.894], [-4.568, -3.771, 16.589], [-0.729, -1.606, 16.871], [-8.577, -10.288, 16.538], [-4.538, -8.238, 16.812], [-8.458, -6.003, 16.064], [-3.105, -5.933, 17.639], [-7.255, -3.949, 17.506], [-3.37, -1.494, 17.608], [-11.1, -10.482, 17.798], [-7.22, -8.138, 17.519], [-5.977, -1.758, 18.548], [-5.889, -10.375, 18.654], [-9.773, -8.209, 18.55], [-5.711, -6.041, 18.504], [-1.939, -3.644, 18.692], [-4.54, -3.757, 19.425], [-0.666, -1.472, 19.61], [-8.524, -10.435, 19.35], [-4.493, -8.189, 19.537], [-8.458, -5.981, 19.43], [-3.138, -5.803, 20.412], [-7.202, -3.831, 20.266], [-3.319, -1.437, 20.356], [-11.09, -10.358, 20.533], [-7.167, -8.227, 20.226], [-9.686, -8.104, 21.266], [-5.842, -6.009, 21.188], [-1.864, -3.566, 21.419], [-5.936, -1.574, 21.293], [-5.796, -10.355, 21.47], [-4.649, -3.785, 22.162], [-0.535, -1.298, 22.59], [-8.453, -10.44, 22.041], [-4.347, -7.952, 22.252], [-8.398, -5.876, 22.27]]}}, {"contact_face": "(110)", "contact_strains_percent": [1.1, 1.1], "area_angstrom2": 87.0, "formula": "Ga17Ge52Pd40Sc18Si52", "electron_barrier_eV": 0.63, "hole_barrier_eV": 0.41, "interface_energy_J_per_m2": 0.59, "k_mesh": [4, 2, 1], "largest_force_eV_per_angstrom": 0.101, "relaxation_settled": true, "thickest_mixed_layer_angstrom": 2.6, "contact_atoms": 75, "contact_atoms_over_3.6_angstrom_from_the_semiconductors": 44, "structure_from_the_learned_potential": {"lattice_angstrom": [[7.841, 0.0, 0.0], [0.0, 11.089, 0.0], [2.256, -3.887, 39.069]], "species": ["Sc", "Ga", "Ga", "Ga", "Sc", "Pd", "Sc", "Pd", "Pd", "Pd", "Pd", "Pd", "Ge", "Pd", "Pd", "Ga", "Ga", "Pd", "Pd", "Pd", "Sc", "Sc", "Sc", "Pd", "Si", "Ge", "Si", "Si", "Ge", "Pd", "Si", "Ge", "Pd", "Si", "Si", "Ge", "Ge", "Ge", "Si", "Si", "Ge", "Ge", "Si", "Si", "Si", "Ge", "Ge", "Si", "Ge", "Si", "Si", "Si", "Si", "Ge", "Ge", "Ge", "Ge", "Si", "Si", "Si", "Si", "Ge", "Ge", "Ge", "Ge", "Si", "Si", "Si", "Si", "Ge", "Ge", "Ge", "Ge", "Si", "Si", "Si", "Si", "Ge", "Ge", "Ge", "Ge", "Si", "Si", "Si", "Si", "Ge", "Ge", "Ge", "Ge", "Si", "Si", "Si", "Si", "Ge", "Ge", "Ge", "Ge", "Si", "Si", "Si", "Si", "Ge", "Ge", "Ge", "Ge", "Ge", "Si", "Ge", "Ge", "Ge", "Si", "Si", "Si", "Ge", "Si", "Ge", "Si", "Si", "Ge", "Si", "Ge", "Ge", "Ge", "Si", "Ge", "Ge", "Si", "Si", "Si", "Pd", "Pd", "Sc", "Sc", "Sc", "Pd", "Ga", "Pd", "Pd", "Pd", "Pd", "Ga", "Pd", "Ga", "Pd", "Pd", "Pd", "Pd", "Pd", "Pd", "Ga", "Ga", "Ga", "Sc", "Sc", "Sc", "Pd", "Pd", "Pd", "Sc", "Sc", "Sc", "Pd", "Pd", "Pd", "Ga", "Ga", "Ga", "Pd", "Pd", "Pd", "Sc", "Sc", "Sc", "Pd", "Pd", "Pd", "Ga", "Ga", "Ga"], "cartesian_positions_angstrom": [[3.927, 2.775, -16.352], [3.903, 8.238, -16.184], [6.553, 4.63, -16.167], [1.359, 0.856, -16.187], [1.339, 6.335, -16.147], [6.61, 1.963, -16.156], [6.697, 10.252, -15.945], [3.796, 10.921, -16.195], [6.481, 7.343, -16.004], [1.204, 3.584, -16.043], [1.369, 9.198, -16.063], [4.064, 5.651, -16.005], [5.044, 1.026, -14.316], [5.074, 9.238, -14.132], [2.67, 1.966, -14.133], [2.622, 4.721, -14.074], [0.098, 8.017, -14.062], [5.244, 3.68, -14.076], [7.798, 5.229, -14.003], [2.668, 7.45, -13.97], [7.793, 2.024, -13.692], [2.548, 10.39, -13.623], [5.251, 6.424, -13.528], [5.642, 0.2, -12.126], [6.283, 8.775, -12.081], [0.282, 10.433, -12.007], [1.799, 8.327, -11.858], [2.038, 2.58, -11.844], [3.878, 4.134, -11.816], [7.669, 6.864, -11.745], [5.81, 2.649, -11.768], [7.868, 4.052, -11.746], [3.988, 9.097, -11.51], [3.972, 10.934, -9.967], [3.888, 5.609, -9.926], [5.82, 7.032, -9.933], [1.864, 6.906, -9.826], [2.102, 1.369, -9.762], [7.758, 5.431, -9.742], [0.096, 0.092, -9.742], [5.88, 1.337, -9.689], [3.927, 4.247, -7.885], [5.89, 8.319, -7.9], [1.961, 8.302, -7.87], [2.026, 2.784, -7.843], [3.928, 9.688, -7.896], [0.019, 9.694, -7.861], [5.829, 2.787, -7.797], [7.838, 4.08, -7.776], [0.001, 0.0, -5.895], [0.004, 5.545, -5.875], [3.914, -0.034, -5.905], [3.93, 5.566, -5.883], [5.894, 6.946, -5.908], [5.861, 1.37, -5.866], [1.964, 6.937, -5.888], [1.978, 1.385, -5.884], [1.96, 2.772, -3.921], [1.96, 8.317, -3.921], [5.881, 2.772, -3.921], [5.881, 8.317, -3.921], [0.0, 9.703, -3.921], [0.0, 4.158, -3.921], [3.921, 9.703, -3.921], [3.921, 4.158, -3.921], [3.921, 5.545, -1.96], [3.921, 0.0, -1.96], [0.0, 5.545, -1.96], [0.0, 0.0, -1.96], [1.96, 1.386, -1.96], [1.96, 6.931, -1.96], [5.881, 1.386, -1.96], [5.881, 6.931, -1.96], [5.881, 8.317, 0.0], [5.881, 2.772, 0.0], [1.96, 8.317, 0.0], [1.96, 2.772, 0.0], [3.921, 4.158, 0.0], [3.921, 9.703, 0.0], [0.0, 4.158, 0.0], [0.0, 9.703, 0.0], [0.0, 0.0, 1.96], [0.0, 5.545, 1.96], [3.921, 0.0, 1.96], [3.921, 5.545, 1.96], [5.881, 6.931, 1.96], [5.881, 1.386, 1.96], [1.96, 6.931, 1.96], [1.96, 1.386, 1.96], [1.96, 2.772, 3.921], [1.96, 8.317, 3.921], [5.881, 2.772, 3.921], [5.881, 8.317, 3.921], [0.0, 9.703, 3.921], [0.0, 4.158, 3.921], [3.921, 9.703, 3.921], [3.921, 4.158, 3.921], [3.92, 5.548, 5.881], [3.916, -0.01, 5.898], [-0.006, 5.543, 5.888], [-0.005, 0.002, 5.878], [1.963, 1.385, 5.879], [1.956, 6.928, 5.891], [5.877, 1.387, 5.893], [5.876, 6.934, 5.888], [7.82, 9.68, 7.817], [1.988, 2.814, 7.816], [3.959, 4.169, 7.847], [3.885, 9.687, 7.868], [0.008, 4.163, 7.859], [5.852, 8.317, 7.858], [5.9, 2.761, 7.872], [1.93, 8.291, 7.872], [1.913, 1.391, 9.714], [-0.011, 11.088, 9.743], [5.91, 6.932, 9.818], [3.907, 5.559, 9.832], [3.918, 11.073, 9.847], [5.869, 1.366, 9.826], [-0.016, 5.516, 9.852], [1.92, 6.93, 9.866], [0.19, 9.864, 11.802], [3.912, 4.173, 11.806], [1.848, 2.844, 11.785], [7.666, 4.173, 11.844], [4.145, 9.668, 11.861], [6.191, 8.156, 11.896], [2.089, 8.308, 11.902], [5.858, 2.58, 11.926], [2.446, 0.562, 12.052], [4.129, 6.813, 12.111], [1.031, 6.153, 13.73], [3.71, 2.3, 13.907], [6.202, 10.033, 13.916], [6.288, 7.184, 14.124], [0.962, 0.64, 14.088], [1.074, 3.404, 14.138], [1.039, 8.896, 14.172], [6.365, 1.705, 14.153], [3.619, 5.093, 14.229], [6.238, 4.457, 14.213], [3.57, 10.589, 14.271], [3.629, 7.889, 14.372], [7.626, 5.342, 16.162], [2.209, 6.905, 16.255], [7.581, 10.807, 16.179], [2.36, 1.457, 16.198], [5.072, 8.975, 16.276], [4.912, 3.312, 16.247], [7.57, 8.015, 16.264], [5.006, 0.59, 16.253], [2.333, 4.195, 16.29], [4.954, 6.112, 16.384], [7.594, 2.507, 16.378], [2.338, 9.735, 16.432], [3.619, 4.972, 18.5], [6.38, 1.461, 18.552], [1.08, 8.611, 18.552], [3.742, 2.27, 18.461], [6.428, 9.803, 18.521], [1.035, 5.92, 18.55], [1.197, 3.174, 18.542], [3.88, 10.62, 18.496], [6.374, 7.045, 18.488], [6.31, 4.253, 18.504], [1.141, 0.482, 18.45], [3.671, 7.837, 18.454], [7.701, 5.35, 20.96], [2.365, 1.463, 20.697], [4.966, 8.711, 20.609], [7.584, 2.536, 20.746], [2.434, 9.792, 20.668], [4.969, 6.016, 20.632], [4.904, 3.274, 20.701], [7.738, 10.858, 20.673], [2.386, 6.966, 20.726], [2.335, 4.24, 20.81], [4.978, 0.58, 20.738], [7.608, 8.015, 20.786]]}, "structure_relaxed_in_r2scan": {"lattice_angstrom": [[7.841, 0.0, 0.0], [0.0, 11.089, 0.0], [2.285, -3.984, 39.074]], "species": ["Sc", "Ga", "Ga", "Ga", "Sc", "Pd", "Sc", "Pd", "Pd", "Pd", "Pd", "Pd", "Ge", "Pd", "Pd", "Ga", "Ga", "Pd", "Pd", "Pd", "Sc", "Sc", "Sc", "Pd", "Si", "Ge", "Si", "Si", "Ge", "Pd", "Si", "Ge", "Pd", "Si", "Si", "Ge", "Ge", "Ge", "Si", "Si", "Ge", "Ge", "Si", "Si", "Si", "Ge", "Ge", "Si", "Ge", "Si", "Si", "Si", "Si", "Ge", "Ge", "Ge", "Ge", "Si", "Si", "Si", "Si", "Ge", "Ge", "Ge", "Ge", "Si", "Si", "Si", "Si", "Ge", "Ge", "Ge", "Ge", "Si", "Si", "Si", "Si", "Ge", "Ge", "Ge", "Ge", "Si", "Si", "Si", "Si", "Ge", "Ge", "Ge", "Ge", "Si", "Si", "Si", "Si", "Ge", "Ge", "Ge", "Ge", "Si", "Si", "Si", "Si", "Ge", "Ge", "Ge", "Ge", "Ge", "Si", "Ge", "Ge", "Ge", "Si", "Si", "Si", "Ge", "Si", "Ge", "Si", "Si", "Ge", "Si", "Ge", "Ge", "Ge", "Si", "Ge", "Ge", "Si", "Si", "Si", "Pd", "Pd", "Sc", "Sc", "Sc", "Pd", "Ga", "Pd", "Pd", "Pd", "Pd", "Ga", "Pd", "Ga", "Pd", "Pd", "Pd", "Pd", "Pd", "Pd", "Ga", "Ga", "Ga", "Sc", "Sc", "Sc", "Pd", "Pd", "Pd", "Sc", "Sc", "Sc", "Pd", "Pd", "Pd", "Ga", "Ga", "Ga", "Pd", "Pd", "Pd", "Sc", "Sc", "Sc", "Pd", "Pd", "Pd", "Ga", "Ga", "Ga"], "cartesian_positions_angstrom": [[3.965, 2.9, -16.252], [3.856, 8.345, -16.119], [6.558, 4.716, -16.137], [1.326, 0.907, -16.196], [1.333, 6.396, -16.198], [6.605, 2.061, -16.091], [6.642, 10.355, -16.023], [3.773, 11.045, -16.16], [6.503, 7.462, -16.06], [1.257, 3.624, -16.096], [1.269, 9.274, -16.046], [4.038, 5.754, -16.04], [5.036, 1.122, -14.264], [5.088, 9.366, -14.164], [2.632, 1.98, -14.12], [2.638, 4.804, -14.098], [0.082, 8.056, -14.071], [5.317, 3.782, -14.002], [7.836, 5.289, -13.991], [2.635, 7.49, -13.941], [7.782, 1.971, -13.656], [2.527, 10.437, -13.609], [5.256, 6.526, -13.609], [5.694, 0.28, -12.114], [6.247, 8.842, -12.116], [0.29, 10.379, -11.976], [1.836, 8.328, -11.8], [2.054, 2.601, -11.843], [3.877, 4.162, -11.831], [7.607, 6.952, -11.742], [5.812, 2.67, -11.702], [7.857, 4.046, -11.777], [3.97, 9.199, -11.621], [3.939, 10.901, -9.962], [3.896, 5.597, -9.902], [5.849, 6.981, -9.893], [1.846, 6.867, -9.812], [2.109, 1.372, -9.769], [7.748, 5.395, -9.752], [0.109, 0.083, -9.716], [5.864, 1.307, -9.662], [3.921, 4.235, -7.875], [5.898, 8.309, -7.876], [1.95, 8.275, -7.855], [2.029, 2.769, -7.839], [3.92, 9.664, -7.891], [0.02, 9.685, -7.848], [5.822, 2.774, -7.785], [7.841, 4.058, -7.785], [-0.0, -0.002, -5.892], [0.002, 5.531, -5.881], [3.908, -0.043, -5.905], [3.933, 5.563, -5.879], [5.897, 6.936, -5.899], [5.854, 1.358, -5.858], [1.96, 6.921, -5.881], [1.975, 1.378, -5.88], [1.96, 2.772, -3.921], [1.96, 8.317, -3.921], [5.881, 2.772, -3.921], [5.881, 8.317, -3.921], [0.0, 9.703, -3.921], [0.0, 4.158, -3.921], [3.921, 9.703, -3.921], [3.921, 4.158, -3.921], [3.921, 5.545, -1.96], [3.921, 0.0, -1.96], [0.0, 5.545, -1.96], [0.0, 0.0, -1.96], [1.96, 1.386, -1.96], [1.96, 6.931, -1.96], [5.881, 1.386, -1.96], [5.881, 6.931, -1.96], [5.881, 8.317, 0.0], [5.881, 2.772, 0.0], [1.96, 8.317, 0.0], [1.96, 2.772, 0.0], [3.921, 4.158, 0.0], [3.921, 9.703, 0.0], [0.0, 4.158, 0.0], [0.0, 9.703, 0.0], [0.0, 0.0, 1.96], [0.0, 5.545, 1.96], [3.921, 0.0, 1.96], [3.921, 5.545, 1.96], [5.881, 6.931, 1.96], [5.881, 1.386, 1.96], [1.96, 6.931, 1.96], [1.96, 1.386, 1.96], [1.96, 2.772, 3.921], [1.96, 8.317, 3.921], [5.881, 2.772, 3.921], [5.881, 8.317, 3.921], [0.0, 9.703, 3.921], [0.0, 4.158, 3.921], [3.921, 9.703, 3.921], [3.921, 4.158, 3.921], [3.921, 5.556, 5.88], [3.91, -0.0, 5.889], [-0.008, 5.546, 5.887], [-0.007, 0.013, 5.87], [1.96, 1.396, 5.884], [1.952, 6.931, 5.887], [5.869, 1.391, 5.888], [5.876, 6.936, 5.884], [7.818, 9.706, 7.812], [1.99, 2.839, 7.816], [3.964, 4.189, 7.852], [3.879, 9.699, 7.851], [-0.006, 4.169, 7.86], [5.853, 8.344, 7.83], [5.89, 2.764, 7.863], [1.923, 8.31, 7.856], [1.947, 1.395, 9.71], [-0.006, 11.126, 9.733], [5.895, 6.985, 9.805], [3.899, 5.588, 9.821], [3.937, 11.06, 9.832], [5.858, 1.391, 9.833], [-0.044, 5.543, 9.833], [1.899, 6.931, 9.841], [0.169, 9.858, 11.757], [3.914, 4.198, 11.811], [1.854, 2.925, 11.741], [7.647, 4.216, 11.839], [4.05, 9.7, 11.875], [6.157, 8.215, 11.892], [2.042, 8.275, 11.888], [5.849, 2.614, 11.914], [2.392, 0.657, 12.104], [4.113, 6.853, 12.138], [1.015, 6.186, 13.802], [3.696, 2.279, 13.982], [6.151, 10.128, 13.876], [6.291, 7.239, 14.102], [0.954, 0.682, 14.127], [1.112, 3.457, 14.098], [0.981, 8.941, 14.117], [6.359, 1.756, 14.144], [3.598, 5.106, 14.234], [6.222, 4.518, 14.183], [3.507, 10.587, 14.308], [3.569, 7.88, 14.391], [7.597, 5.326, 16.134], [2.261, 6.791, 16.326], [7.564, 10.829, 16.154], [2.408, 1.289, 16.316], [5.025, 9.002, 16.252], [5.038, 3.4, 16.27], [7.56, 7.996, 16.24], [5.036, 0.609, 16.246], [2.406, 4.097, 16.285], [4.981, 6.159, 16.37], [7.688, 2.499, 16.367], [2.28, 9.62, 16.474], [3.69, 4.975, 18.507], [6.434, 1.393, 18.52], [1.084, 8.37, 18.547], [3.846, 2.253, 18.499], [6.468, 9.726, 18.478], [1.041, 5.729, 18.546], [1.345, 3.028, 18.54], [3.897, 10.593, 18.502], [6.376, 6.958, 18.557], [6.34, 4.196, 18.495], [1.134, 0.39, 18.47], [3.737, 7.839, 18.496], [7.577, 5.283, 20.921], [2.427, 1.297, 20.689], [5.013, 8.854, 20.696], [7.67, 2.465, 20.729], [2.394, 9.674, 20.641], [4.953, 6.068, 20.692], [5.075, 3.338, 20.724], [7.709, 10.784, 20.692], [2.372, 6.849, 20.674], [2.378, 4.176, 20.799], [5.021, 0.568, 20.746], [7.597, 7.997, 20.815]]}}], "notes_on_the_results": {"notes": ["in all of its cells the two crystals have mixed, so the interface isn't abrupt: the barrier there is that of the mixed layer found, and not of the contact's own crystal and face, and the interface energy includes the heat of that reaction, as far as this thin cell and short search let it go", "the search could add or remove atoms at the chemical potentials given, as if from a reservoir, and the interface energy includes what that gained; had the two crystals been their only source, with pure elements left over, the same cells would give 1.41 J/m², or less if those elements reacted in turn"]}, "run_times": ["structure search with the learned potential PET-MAD, 2 runs (179 atoms): 698 to 858 s each on 16 vCPUs (AMD EPYC).", "r²SCAN relaxation in our DFT code, 2 runs (179 atoms): 263 to 589 s each on 16 vCPUs (AMD EPYC, Intel Xeon).", "r²SCAN single point in our DFT code (179 atoms): 938 s on 16 vCPUs (AMD EPYC).", "r²SCAN single point in our DFT code (179 atoms): 195 s on 16 vCPUs (AMD EPYC)."]}